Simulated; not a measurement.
{"formula": "ZrSe3", "space_group": "P2_1/m", "property": "relaxed structure and ground state", "method": {"name": "optB86b-vdW", "program": "VASP 6.6.1", "in_general": "The crystal is relaxed with density functional theory in VASP, a plane-wave PAW code, using optB86b-vdW, a nonlocal van der Waals functional, with spin. DFT starts from a learned potential's guess (PET-MAD or PET-OMat) where that lies near the starting structure, and from the starting structure too where the guess goes far. A few collinear magnetic orders are tried wherever a moment survives, and the relaxation keeps the starting symmetry unless such an order lowers it. All this is at 0 K, for perfectly ordered crystals, without zero-point energy, spin–orbit coupling or a Hubbard U. VASP gives the energies, forces and stresses, and our own optimiser moves the atoms and the cell, with the stress corrected for the finite cutoff."}, "structure": {"cell": {"a": 5.42, "b": 3.747, "c": 9.465, "beta": 97.42}, "sites": [["Zr", "2e", 0.2146, 0.25, 0.342], ["Se", "2e", 0.0494, 0.25, 0.827], ["Se", "2e", 0.6095, 0.25, 0.8346], ["Se", "2e", 0.7369, 0.25, 0.4445]], "relaxed_in": "optB86b-vdW", "starting_structure": "a measured one from the Crystallography Open Database", "before_relaxation": {"space_group": "P2_1/m", "cell": {"a": 5.41, "b": 3.77, "c": 9.45, "beta": 97.5}, "sites": [["Zr", "2e", 0.215, 0.25, 0.343], ["Se", "2e", 0.045, 0.25, 0.825], ["Se", "2e", 0.612, 0.25, 0.831], ["Se", "2e", 0.736, 0.25, 0.447]]}}, "values": {"volume_Å3_per_atom": 23.83, "density_g_per_cm3": 5.72, "formation_energy_eV_per_atom": -1.096, "band_gap_eV": 0.08, "least_direct_gap_eV": 0.46, "magnetic_order": "none"}, "measured": ["Measured at an unlisted temperature: a = 5.410 Å, b = 3.770 Å, c = 9.450 Å and β = 97.50° (Naturwissenschaften 45, 416, 1958; COD 1538873). The relaxed volume is 0.2% smaller. In the measured cell, the relaxed fractional coordinates put every atom within 0.04 Å of its measured place."], "notes_on_the_results": {"notes": ["Relaxed ZrSe₃: space group P2_1/m, 8 atoms in the primitive cell, 23.83 Å³ per atom, 5.72 g/cm³", "Neighbours: Zr has 8 Se at 2.74 to 2.88 Å. Se1 has 1 Se at 2.39 Å and 2 Zr at 2.74 Å. Se2 has 1 Se at 2.39 Å and 2 Zr at 2.76 Å. Se3 has 4 Zr (2 at 2.74, 1 at 2.87 and 1 at 2.88 Å). The shortest Zr–Zr distance is 3.75 Å.", "The strongest bonds, judged by their lengths, form layers, and the shortest contact between those is Se–Se at 3.87 Å.", "Formation energy: −1.096 eV per atom, from hcp Zr (space group P6_3/mmc) and trigonal Se (space group P3_121).", "Magnetism: no moments survive from a start with parallel spins.", "Band gap (optB86b-vdW): 0.08 eV, indirect, from Γ to a point near k = (0.5, 0.17, −0.04). The least direct gap is 0.46 eV, at the zone-boundary point k = (0.5, 0, 0). Here k is in the reciprocal axes of the conventional cell."]}, "run_times": {"this_calculation": ["VASP, optB86b-vdW single point, 2 runs (8 atoms): 27 s (24 k-points, spin-polarised, light settings) and 91 s (128 k-points) on 16 vCPUs (AMD EPYC).", "The learned potential PET-OMat, finite-difference Hessian to precondition DFT's relaxation, 2 runs (8 atoms): 12 to 15 s each on 4 vCPUs (AMD EPYC).", "VASP, optB86b-vdW relaxation, 2 runs (8 atoms): 4.0 min (48 k-points, 7 steps) and 4.1 min (120 k-points, 3 steps) on 16 vCPUs.", "VASP, optB86b-vdW single point with band energies (8 atoms, 120 k-points, bands at 210 k-points): 2.7 min on 16 vCPUs (Intel Xeon).", "Together these used 3.4 vCPU-hours."]}}